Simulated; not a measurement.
{"formula": "Sc3PdAl2", "space_group": "P4/mmm", "property": "optical response and colour of a metal", "method": {"name": "r²SCAN", "program": "dft", "known_error": "In our tests on 21 metals, its reflectance near 633 nm missed the measured one by 4 percentage points in the median, but by 19 to 28 in copper, TiN and AuAl₂, and in an earlier test by 38 in VN."}, "notes": ["The spectrum is that of independent particles, without local fields or spin–orbit coupling. The free electrons' damping isn't calculated, but taken as 0.1 eV. The transitions between bands are smeared by 0.1 eV, and their lifetimes, which would smooth peaks and dips, are left out.", "A reflectance is a flat surface's at normal incidence, and the colour is that of its mirror reflection in daylight. They and ε are means over polarisations. The film is free-standing and has that mean ε, and the sunlight is AM1.5G. The sphere is far smaller than the wavelength, and a value for a range is a mean over photon energy.", "The lowest plasmon is taken as the first energy at which ε₁ rises through zero with an ε₂ under 2, or under 5 if that zero is sharp. The strongest peak of energy loss can lie far higher. Over 8 eV ε₁ often grazes zero, so the plasmon can be many eV wide, and another zero could have counted. Its energy hasn't been tested against measurement."], "structure": {"cell": {"a": 3.372, "c": 9.922}, "sites": [["Sc", "1a", 0, 0, 0], ["Sc", "2g", 0, 0, 0.3418], ["Pd", "1d", 0.5, 0.5, 0.5], ["Al", "2h", 0.5, 0.5, 0.1702]], "relaxed_in": "r²SCAN", "starting_structure": "a calculated one from the Alexandria database"}, "values": {"unscreened_plasma_energy_of_free_electrons_eV": 3.61, "least_unscreened_plasma_energy_over_polarisations_eV": 3.1, "polarisation_of_plasmon_and_onset": "across c", "lowest_plasmon_eV": 13.69, "interband_onset_eV": null, "reflectance_percent": {"450 nm": 49, "550 nm": 57, "633 nm": 58, "650 nm": 58}, "permittivity_at_633_nm": {"ε1": -2.3, "ε2": 23}, "interband_ε2": {"0.5 eV": 20, "0.75 eV": 37, "1 eV": 32, "1.25 eV": 31, "1.5 eV": 28, "2 eV": 22, "3 eV": 11, "5 eV": 9.5}, "plasmonic_quality_−ε1/ε2_at_633_nm": 0.1, "colour_CIELAB": {"L*": 80, "a*": -2, "b*": 7, "C*": 7}, "sunlight_absorbed_by_an_opaque_piece_percent": 43, "daylight_through_a_10_nm_film_percent": 23, "width_of_hyperbolic_range_eV": 0.0, "absorption_of_a_small_sphere_in_water_um2_per_um3": {"400 to 700 nm": 18, "700 to 1350 nm": 4.7}, "mean_interband_ε2_from_800_to_2500_nm": 31}, "ground_state": {"method": "r²SCAN", "program": "dft", "energy_above_hull_meV_per_atom": 22, "magnetic_order": "none"}, "notes_on_the_results": {"notes": ["The free electrons' plasma energy is 3.61 eV (3.8 across c and 3.1 along c). The plasmon is given for light polarised across c, where the crystal conducts best. That polarisation's ε₁ first rises through zero at 0.60 eV, but with an ε₂ of 29 that is too damped to count as a plasmon. The lowest zero that is sharp, or has little loss, is the plasmon at 13.69 eV.", "Up to 8 eV, the mean ε₂ of the transitions between bands has local peaks of 40 at 0.8 eV and 10 at 6.1 eV. For light polarised across c, the ε₂ of the transitions between bands is already over 1 at 0.3 eV, the lowest energy that is looked at, so no onset is given. A clear window, in which it stays under 1 just above the plasmon, is looked for only where the plasmon lies under 5 eV.", "The absorption of a small sphere of it in water has no strong, clear peak between 0.5 and 5 eV, but rises to 52 μm² per μm³ by 5 eV. The sphere's plasmon needs ε₁ near −3.5 and a small ε₂.", "From 3.92 eV to 4.71 eV, ε₁ is negative for one polarisation and positive for another, and that is the widest of several such stretches. But to count as hyperbolic it has to be larger in size than ε₂ in both, and no such range is 0.05 eV wide. Within that stretch it comes nearest at 4.27 eV, where ε is −0.91 + 8.7i across c and 0.94 + 9.1i along c."]}, "run_times": {"this_property": ["r²SCAN single point with independent-particle optics (6 atoms, 486 k-points, 85 bands, k·p interpolation between the k-points): 53 s on 4 vCPUs (AMD EPYC)."]}}